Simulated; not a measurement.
{"property": "adsorption energy", "adsorbate": "HBr", "adsorbate_name": "hydrogen bromide", "adsorbate_formula": "HBr", "surface": "bare α-MoO₃(010)", "series": ["Adsorption of the hydrogen halides on bare α-MoO₃(010), changing the halogen", "Adsorption of HBr on bare oxides, changing the oxide"], "definition": "The energy of the slab with one adsorbate, less those of the relaxed clean slab and the free adsorbate, so that a negative one means binding. It has no zero-point, thermal or spin–orbit term.", "method": "Plane-wave PAW DFT, with a dipole correction and Gaussian smearing of 0.01 eV, extrapolated to none. r²SCAN+rVV10 relaxed the slabs at a cutoff of 570 eV with a shifted 2×2 mesh. rev-vdW-DF2, RPBE-D3, HSE06-D3 and ωB97M-V are self-consistent single points on those structures, at 510 eV (570 for ωB97M-V). D3 is the dftd3 library's, with zero damping for RPBE and Becke–Johnson damping for HSE06. The free adsorbate is in a box, at Γ. The DFT code's cutoffs are the middle of a smooth edge, and its single points have its search for lower electronic states. The slab's runs have no spin, and that with the adsorbate was tested for a magnetic state.", "slab": "The slab was cut from the bulk crystal, with one double layer of octahedra, of which the lower Mo and two in three of their O are held. Its cell has 54 O and 18 Mo, and one adsorbate on one side, which is 0.77 per nm².", "search": "The learned potential PET-MAD with D3 proposed poses from 80 starts and 24 further moves. DFT took a few steps in 10 trials, and went on to relax 4. The search was for the whole molecule, and didn't look for its reactions, whose products may lie much lower. Starts were put in contact, so a barrier may lie between the gas and a structure here.", "known_errors": "Against 25 measured energies of small molecules on bare MgO, TiO₂ and ZnO, r²SCAN+rVV10 passed our check. It missed them by 0.12 eV on average (20% of their mean), always binding too strongly, and changes between like cases by 0.08 eV (23%). The other methods' errors in the energies were 9% in rev-vdW-DF2, 17% in RPBE-D3, 24% in HSE06-D3 and 19% in ωB97M-V. None of those adsorbates had Br, so this case counts as unchecked. In 76 adsorptions of molecules on silicon and, less often, its oxide and nitride, mostly weak ones, the mean differences from our values corrected to CCSD(T) were 8% (0.05 eV) for r²SCAN+rVV10, 10% for rev-vdW-DF2, 12% for ωB97M-V, 15% for RPBE-D3 and 17% for HSE06-D3. In 70 random cases, two searches that were at least as thorough as this one differed by over 0.05 eV in five (by up to 1.2 eV, or about 50%), and in a sixth only one of them found a minimum with the molecule whole. So a lower structure is missed in a few per cent or more. In 25 cases, 1.3 to 2 times the area moved the energy by 0.02 eV on average (1%), and 0.19 at most. In 27 cases on nine crystalline faces, a slab half as thick again moved it by 0.01 eV on average (1%) and 0.08 at most, but on rutile TiO₂(110) the thickness moved it by up to 0.3 eV (12%).", "notes": ["The face's indices are those of the setting Pbnm. The slab is one sheet, which is too thin for a step that removes Mo."], "adsorption_energy_eV": {"r²SCAN+rVV10": -0.19, "rev-vdW-DF2": -0.14, "RPBE-D3": -0.16, "HSE06-D3": -0.21, "ωB97M-V": -0.18}, "agreement": "The 5 functionals agree on the sign. They span 0.07 eV, or 37% of r²SCAN+rVV10's value.", "in_r²SCAN+rVV10": {"geometry": {"about": "A bond here is a distance within 0.4 Å of the sum of two covalent radii, or 0.3 Å with H.", "binding": "No atom of it is within bonding distance of the surface, and it has no ordinary hydrogen bond.", "pair_that_comes_nearest_to_a_bond_ang": {"adsorbate Br to surface O": 3.16}, "height_of_its_lowest_Br_over_the_outermost_O_ang": 1.86, "its_most_changed_bonds_free_and_adsorbed_ang": {"Br–H": [[1.418, 1.42]]}, "largest_move_in_the_slab_but_for_H_ang": {"O": 0.09}, "shortest_distance_to_its_periodic_images_ang": 10.07}, "parts_of_the_energy_eV": {"straining_the_slab": 0.01, "straining_the_adsorbate": 0.0, "joining_the_two_in_those_shapes": -0.2}, "rVV10's_term_within_the_whole_eV": -0.13, "bader_charges_e": {"net_on_the_adsorbate's_atoms": 0.04}, "dipole_of_the_free_adsorbate_debye": 0.83, "shift_of_the_vacuum_level_on_adsorption_eV": -0.08, "vibrations": {"about": "Harmonic and unscaled. The slab is fixed. Modes against the surface are rough, and those under 100 cm⁻¹ aren't listed.", "free_per_cm": [2640], "adsorbed_per_cm": [2619, 170, 103], "change_of_zero_point_energy_on_adsorption_eV": 0.02}, "structure": {"about": "In Å, from the slab's nearest atom, with z along the outward normal.", "cell_ang": [[11.036, 0.0, 0.0], [0.0, 11.71, 0.0], [0.0, 0.0, 23.0]], "adsorbate": ["Br 2.00 2.11 1.86", "H 0.98 1.14 2.07"], "nearest_atoms_of_the_slab": ["O 0.00 0.00 0.00", "O 3.76 3.98 0.01", "O -0.05 3.98 0.00", "O 3.76 -0.03 -0.01", "Mo 0.03 0.19 -1.66", "O 3.71 1.93 -1.84", "O 0.03 1.93 -1.85", "Mo 3.71 0.19 -1.66", "O 1.87 3.80 -2.16", "Mo 3.71 4.10 -1.65"]}}, "orbital_levels_from_the_vacuum_eV": {"about": "A thin slab's edges differ from a thick crystal's, and may be those of either face. An empty level within 1.2 eV of the vacuum is left out.", "r²SCAN+rVV10": {"clean_slab_over_the_whole_zone": {"highest_filled": -8.9, "lowest_empty": -6.58}, "free_adsorbate": {"highest_filled": -7.74}, "clean_slab_on_the_mesh": {"highest_filled": -9.01, "lowest_empty": -6.4}, "with_the_adsorbate_on_the_mesh": {"highest_filled": -7.86, "lowest_empty": -6.32, "shares_of_those_on_the_adsorbate": [0.94, 0.0]}}, "HSE06": {"clean_slab_over_the_whole_zone": {"highest_filled": -9.62, "lowest_empty": -6.35}, "free_adsorbate": {"highest_filled": -8.37}, "clean_slab_on_the_mesh": {"highest_filled": -9.74, "lowest_empty": -6.15}, "with_the_adsorbate_on_the_mesh": {"highest_filled": -8.44, "lowest_empty": -6.09, "shares_of_those_on_the_adsorbate": [0.95, 0.0]}}}, "runs_below": "They are those on the slab with its adsorbate, and any that ran out of memory. The references' had like inputs, and are left out with their warnings. The first steps were stopped after six on purpose, which the DFT code can call a failure.", "run_times": ["search for poses with the learned potential PET-MAD-S 1.6.0 and D3 (74 atoms): 652 s on 16 vCPUs (AMD EPYC).", "r²SCAN+rVV10 first steps from several poses in the DFT code, 3 runs (74 atoms): 288 to 484 s each on 8 vCPUs (AMD EPYC, Intel Xeon).", "r²SCAN+rVV10 relaxation, 4 runs (74 atoms): 99 to 228 s each on 8 vCPUs (AMD EPYC, Intel Xeon).", "r²SCAN+rVV10 forces at displaced structures, for vibrations, in the DFT code (74 atoms): 716 s on 8 vCPUs (Intel Xeon).", "r²SCAN+rVV10 single point, 2 runs (74 atoms): 507 to 670 s each on 8 vCPUs (Intel Xeon).", "rev-vdW-DF2 and RPBE single points (74 atoms): 51 s on 8 vCPUs (AMD EPYC).", "HSE06 single point (74 atoms): 674 s on 8 vCPUs (AMD EPYC).", "run in the DFT code that needed more memory: 1,277 s on 8 vCPUs (AMD EPYC).", "ωB97M-V single point (74 atoms): 1,213 s on 16 vCPUs (AMD EPYC)."]}